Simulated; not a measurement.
{"material": "amorphous Sn₅₀Ga₂₁Al₁₅Zn₁₄ oxide", "family": "amorphous oxide semiconductors", "design": {"base": "Sn", "second": "Zn", "second_percent": 14, "third": "Al", "third_percent": 15, "fourth": "Ga", "fourth_percent": 21}, "nominal_atomic_percent": {"Al": 5.6, "Ga": 7.84, "O": 62.69, "Sn": 18.66, "Zn": 5.22}, "method": "One cell of this glass, which learned potentials quenched from the melt and DFT then relaxed. One cell's values scatter about the glass's. Springs kept the hot anions from pairing. So fast a quench leaves more disorder than a real glass has, and the composition may really crystallise or unmix. VASP then calculated the cells in r²SCAN+rVV10 at one k-point, without spin. A cell counts as relaxed if no force is over 0.15 eV/Å. A learned potential proposes how the ions follow a strain or a field, and directions in which it slides are pinned. That can leave one cell's modulus a fifth too high. The moduli are Voigt's averages, an upper bound. Neighbours are counted within 1.32 times the cation's usual distance to its three nearest anions, and their means are over the cations. The mean bond length averages each kind of bond's median. The formation energy is from the elements' crystals and molecules, whose runs had their own cutoff and k-meshes, with no correction. The electrons' responses are plain r²SCAN's. The spectrum is of independent electrons on a finer mesh, with the empty bands raised by HSE06's shift. Tauc's line is fitted where α is 30,000 to 200,000 per cm, and no gap is given where it ends well below the cells' lowest transitions. The index is at 633 nm, from ε∞ in a finite field, with that spectrum's dispersion.", "check_against_measurements": {"summary": "Against measurements on dense films and bulk glasses of oxides and oxynitrides, this method's mean error, and its root-mean-square error in a change, were: density 1% low and 5% (45 cases); Young's modulus 18% low and 21% (29 cases); index 1% high and 3% (34 cases); dielectric constant κ 3% low and 37% (76 cases); Tauc gap 13% low and 23% (31 cases, and 1 with no value). Over amorphous materials of all sorts, they were 1% high and 2% for 50 bond lengths, and 1% high and 13% for 53 coordination numbers. No formation energy or thermal conductivity was compared.", "properties": {"density": {"bar": "met", "least_change_taken_as_resolved": "12%"}, "Young's modulus": {"bar": "missed, with an error in a change of 21% (23% among films), against a bar of 11% and 64% for predicting no change", "least_change_taken_as_resolved": "26%"}, "refractive index": {"bar": "missed, with an error in a change of 4.1% among films, against a bar of 3.5% and 19% for predicting no change", "least_change_taken_as_resolved": "7%"}, "dielectric constant κ": {"bar": "missed, with an error in a change of 37% (45% among films), against a bar of 15% and 90% for predicting no change", "least_change_taken_as_resolved": "57%"}, "mean bond length": {"bar": "missed, with an error in a change of 2.7% among films, against a bar of 2% and 22% for predicting no change", "least_change_taken_as_resolved": "4%"}, "mean coordination number": {"bar": "missed, with an error in a change of 13% (15% among films), against a bar of 10% and 69% for predicting no change", "least_change_taken_as_resolved": "17%"}}}, "atoms_in_the_cell": {"Al": 5, "Ga": 9, "O": 64, "Sn": 19, "Zn": 5}, "density_g_per_cm3": 5.81, "youngs_modulus_gpa": 146.477, "mean_coordination": 5.237, "mean_bond_length_angstrom": 1.997, "formation_energy_ev_per_atom": -1.955, "bulk_modulus_gpa": 121.809, "shear_modulus_gpa": 56.356, "failures": [], "structure_from_the_learned_potential": {"cubic_cell_side_angstrom": 10.791, "positions_angstrom": {"Al": [[7.219, 3.135, 8.06], [1.588, 3.543, 0.45], [8.271, 8.607, 3.924], [4.062, 1.47, 0.66], [6.265, 0.292, 9.528]], "Ga": [[3.169, 4.804, 2.249], [8.69, 9.583, 0.607], [0.714, 8.913, 4.185], [5.961, 9.431, 1.384], [4.701, 7.251, 8.019], [1.277, 7.449, 1.41], [6.665, 6.218, 10.108], [4.107, 7.161, 0.203], [5.193, 4.952, 4.321]], "O": [[10.775, 10.544, 3.459], [8.964, 3.272, 0.26], [5.548, 3.325, 7.66], [8.91, 9.771, 6.776], [7.158, 7.144, 4.159], [7.241, 4.483, 9.327], [4.54, 0.353, 9.93], [0.64, 4.564, 1.541], [4.442, 6.52, 4.948], [2.764, 6.315, 1.178], [2.207, 4.28, 9.794], [3.03, 2.955, 7.707], [4.968, 5.163, 2.527], [8.33, 4.164, 6.955], [7.023, 9.577, 4.933], [3.9, 3.967, 5.167], [10.256, 3.049, 8.396], [4.896, 0.292, 1.844], [10.075, 5.762, 9.904], [8.93, 1.92, 4.675], [1.592, 7.344, 5.311], [4.991, 0.526, 6.959], [9.691, 0.325, 0.844], [7.932, 9.029, 2.226], [9.978, 5.5, 4.94], [6.161, 1.799, 5.05], [6.538, 7.219, 8.522], [3.888, 5.687, 7.503], [0.62, 2.137, 0.145], [1.119, 5.395, 7.019], [7.466, 5.441, 0.902], [3.961, 9.685, 4.621], [4.668, 8.566, 6.732], [6.865, 4.452, 4.651], [10.118, 0.029, 9.094], [2.847, 1.232, 5.647], [1.254, 8.582, 10.684], [5.202, 8.472, 2.825], [2.995, 3.096, 1.441], [5.979, 7.549, 0.561], [6.79, 10.07, 8.169], [1.357, 9.88, 5.69], [0.122, 8.165, 7.832], [8.848, 8.348, 9.992], [1.861, 8.564, 2.782], [2.33, 0.622, 3.068], [2.04, 5.073, 3.758], [2.178, 10.254, 8.153], [9.844, 8.216, 4.65], [7.991, 1.709, 7.25], [3.814, 8.951, 0.845], [9.056, 4.231, 2.828], [2.442, 0.453, 0.539], [4.968, 2.884, 10.555], [8.768, 6.789, 7.097], [3.695, 8.002, 9.338], [10.302, 7.013, 1.626], [7.289, 1.842, 9.592], [4.865, 5.631, 10.07], [6.998, 10.245, 0.104], [6.602, 2.532, 2.042], [0.028, 1.05, 6.437], [0.55, 3.205, 5.39], [0.489, 2.306, 3.026]], "Sn": [[7.532, 2.83, 3.71], [5.409, 8.277, 4.809], [3.316, 10.191, 6.458], [9.566, 5.198, 1.011], [2.874, 9.77, 10.0], [8.108, 8.51, 8.121], [4.41, 2.363, 6.258], [7.016, 0.277, 6.295], [0.71, 0.761, 1.732], [0.155, 4.22, 3.637], [10.664, 6.887, 6.235], [9.637, 2.663, 6.42], [3.482, 9.852, 2.669], [1.063, 1.196, 4.67], [6.922, 3.334, 0.286], [9.708, 1.731, 9.96], [0.102, 10.136, 7.416], [4.086, 4.094, 8.995], [2.693, 5.657, 5.743]], "Zn": [[8.106, 5.691, 5.42], [9.13, 5.081, 8.464], [6.424, 6.591, 2.278], [1.287, 3.766, 8.107], [10.707, 7.589, 9.719]]}}, "structure_relaxed_by_dft": {"cubic_cell_side_angstrom": 10.768, "positions_angstrom": {"Al": [[7.208, 3.139, 8.039], [1.581, 3.534, 0.439], [8.254, 8.583, 3.929], [4.054, 1.488, 0.671], [6.252, 0.302, 9.51]], "Ga": [[3.159, 4.793, 2.239], [8.681, 9.543, 0.61], [0.717, 8.884, 4.177], [5.96, 9.419, 1.389], [4.683, 7.228, 8.004], [1.269, 7.438, 1.409], [6.667, 6.221, 10.077], [4.103, 7.152, 0.202], [5.183, 4.931, 4.298]], "O": [[10.742, 10.516, 3.445], [8.943, 3.265, 0.277], [5.535, 3.319, 7.642], [8.9, 9.747, 6.756], [7.144, 7.124, 4.17], [7.241, 4.484, 9.301], [4.528, 0.369, 9.913], [0.645, 4.559, 1.536], [4.431, 6.499, 4.931], [2.753, 6.3, 1.165], [2.202, 4.283, 9.773], [3.014, 2.929, 7.696], [4.968, 5.149, 2.496], [8.32, 4.156, 6.93], [7.006, 9.55, 4.929], [3.887, 3.946, 5.148], [10.223, 3.025, 8.383], [4.896, 0.31, 1.853], [10.07, 5.735, 9.888], [8.904, 1.885, 4.667], [1.604, 7.326, 5.301], [4.976, 0.521, 6.951], [9.667, 0.323, 0.849], [7.912, 9.003, 2.232], [9.954, 5.489, 4.924], [6.142, 1.784, 5.027], [6.526, 7.207, 8.476], [3.867, 5.666, 7.481], [0.616, 2.132, 0.126], [1.104, 5.374, 7.008], [7.453, 5.437, 0.908], [3.964, 9.678, 4.609], [4.651, 8.544, 6.714], [6.856, 4.431, 4.638], [10.079, 0.016, 9.081], [2.835, 1.231, 5.634], [1.236, 8.593, 10.671], [5.191, 8.435, 2.819], [2.987, 3.073, 1.43], [5.978, 7.551, 0.543], [6.776, 10.055, 8.153], [1.36, 9.851, 5.681], [0.141, 8.142, 7.816], [8.82, 8.294, 9.974], [1.875, 8.544, 2.779], [2.324, 0.632, 3.069], [2.035, 5.059, 3.751], [2.17, 10.24, 8.14], [9.823, 8.19, 4.648], [7.971, 1.707, 7.232], [3.806, 8.942, 0.848], [9.031, 4.207, 2.824], [2.436, 0.458, 0.551], [4.959, 2.891, 10.533], [8.753, 6.774, 7.095], [3.673, 7.996, 9.315], [10.264, 7.007, 1.638], [7.282, 1.847, 9.574], [4.859, 5.631, 10.024], [6.996, 10.235, 0.101], [6.586, 2.505, 2.027], [0.023, 1.04, 6.42], [0.551, 3.197, 5.379], [0.473, 2.304, 3.012]], "Sn": [[7.518, 2.81, 3.693], [5.392, 8.254, 4.801], [3.306, 10.17, 6.442], [9.542, 5.189, 1.013], [2.869, 9.763, 9.983], [8.092, 8.501, 8.107], [4.395, 2.352, 6.244], [6.997, 0.281, 6.278], [0.705, 0.764, 1.725], [0.152, 4.214, 3.63], [10.647, 6.868, 6.223], [9.618, 2.654, 6.404], [3.48, 9.847, 2.664], [1.056, 1.189, 4.657], [6.905, 3.344, 0.287], [9.666, 1.724, 9.943], [0.107, 10.112, 7.407], [4.072, 4.084, 8.969], [2.686, 5.63, 5.728]], "Zn": [[8.078, 5.681, 5.423], [9.113, 5.093, 8.434], [6.408, 6.596, 2.274], [1.269, 3.744, 8.095], [10.708, 7.558, 9.692]]}}, "run_times": ["melt and quench on the learned potential PET-MAD-S 1.6 (with VASP's single points, to correct its pressure), 6 runs (99 to 102 atoms): 2,522 to 4,153 s each on 16 vCPUs (AMD EPYC).", "r²SCAN+rVV10 relaxation in VASP, 6 runs (99 to 102 atoms): 595 to 985 s each on 16 vCPUs (AMD EPYC, Intel Xeon).", "r²SCAN response to a field in VASP, 4 runs (99 to 102 atoms): 2,316 to 3,620 s each on 16 vCPUs (AMD EPYC).", "r²SCAN+rVV10 force constants in VASP, 4 runs (99 to 102 atoms): 1,179 to 1,934 s each on 16 vCPUs (AMD EPYC, Intel Xeon).", "r²SCAN+rVV10 elastic constants in VASP, 5 runs (99 to 102 atoms): 1,806 to 2,756 s each on 16 vCPUs (AMD EPYC, Intel Xeon).", "HSE06 levels in VASP, 4 runs (99 to 102 atoms): 210 to 358 s each on 16 vCPUs (AMD EPYC, Intel Xeon).", "r²SCAN optical spectrum in VASP, 4 runs (99 to 102 atoms): 1,379 to 2,360 s each on 16 vCPUs (AMD EPYC, Intel Xeon).", "r²SCAN+rVV10 elastic constants in VASP, with no result: 3,206 s on 16 vCPUs (Intel Xeon)."]}